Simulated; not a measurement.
{"material": "TiN(001) on La₂SiO₅(−101) (X1 oxyorthosilicate structure)", "family": "metal films on oxides and halides", "design": {"metal": "TiN(001)", "substrate": "La2SiO5(-101)"}, "interface": "TiN(001) on La₂SiO₅(−101) (X1 oxyorthosilicate structure)", "metal_structure": "rock salt", "model": "A clean film on a clean face, at 0 K. It is strained to a common cell with at least six of its atoms to a layer, and never to a smaller one or a multiple of that, even where the two lattices match, so it usually meets the face at many different sites. The work of adhesion is the work to part them, or twice the metal's surface energy if that is less. The contact angle follows from it by the Young–Dupré equation.", "method": "r²SCAN+rVV10 with PAW at 450 eV, in the DFT code. The learned potential PET-MAD searched for the face's reconstruction and the film's placing, and DFT relaxed the lowest that it found, with the ceramic's lower half held and the film's outer layers rigid. There is no dipole correction. Each material's crystal and surface energy, and an insulator's band edges, were calculated once beforehand, and aren't among this design's timed runs.", "check_against_measurements": {"summary": "The work of adhesion was compared with published wetting, mostly read at second hand (Harding 1970, Ogino 1973, Li 1992, Gladkikh 2015, and others). Nearly all is of liquid drops, whose works were divided by 0.78, the median ratio of the liquids' measured tensions to the calculated surface energies. On 46 pairs, changes were 0.73 J/m² off, against 0.84 for predicting none, but changes of substrate alone were no better than predicting none, and Fe, Co and Ni on silica came out about 1 J/m² too low. So the least change is supported only for a change of metal. A single contact angle, fitted to all pairs, does better, at 0.60. Pairs that reacted in the laboratory were left out, though some are allowed here, such as Ti on MgO. The angle was not scored, and the height and the barrier are unchecked. Three pairs that were found later, on Y₂O₃ and BaTiO₃, were missed by 0.4 to 0.6 J/m², and leave those figures nearly as they are. Only 16 of the listed crystals were compared, so the rest are unchecked, as are films of Sb, Bi and compounds.", "properties": {"work of adhesion": {"bar": "missed, with an error in a change of 0.73 J/m² where at most 0.45 was allowed, and 73% of signs right where 80% were needed", "least_change_taken_as_resolved": "0.8 J/m²"}}, "failed": {"a work of adhesion's change between two substrates": "an error in a change of 0.68 J/m², against a bar of 0.45 and 0.60 for predicting no change"}}, "warnings": ["The film is perfectly ordered, and none of its elements is let gather at a face. Its contact angle is only formal."], "work_of_adhesion_J_per_m2": 1.09, "work_to_part_J_per_m2": 1.09, "work_to_part_before_sides_relax_J_per_m2": 1.64, "work_to_part_by_PET_MAD_J_per_m2": 0.76, "given_back_as_sides_relax_J_per_m2": {"film": 0.2, "ceramic": 0.35}, "contact_angle_degrees": 113, "metal_surface_energy_J_per_m2": 1.78, "ceramic_surface_energy_mean_of_both_faces_J_per_m2": 0.92, "first_layer_above_highest_ceramic_atom_angstrom": 2.04, "first_layer_to_nearest_ceramic_atom": {"N–O": {"least_angstrom": 2.64, "mean_angstrom": 2.86, "film_atoms": 16, "film_atoms_near_the_least": 14, "near_means_within_angstrom": 0.35}, "N–La": {"least_angstrom": 2.71, "mean_angstrom": 3.36, "film_atoms": 16, "film_atoms_near_the_least": 5, "near_means_within_angstrom": 0.35}, "N–Si": {"least_angstrom": 2.93, "mean_angstrom": 3.84, "film_atoms": 16, "film_atoms_near_the_least": 2, "near_means_within_angstrom": 0.35}, "Ti–O": {"least_angstrom": 2.12, "mean_angstrom": 2.66, "film_atoms": 16, "film_atoms_near_the_least": 10, "near_means_within_angstrom": 0.35}, "Ti–La": {"least_angstrom": 3.06, "mean_angstrom": 3.51, "film_atoms": 16, "film_atoms_near_the_least": 2, "near_means_within_angstrom": 0.35}, "Ti–Si": {"least_angstrom": 3.17, "mean_angstrom": 3.82, "film_atoms": 16, "film_atoms_near_the_least": 7, "near_means_within_angstrom": 0.35}}, "in_the_top_angstrom_of_a_cell_of_the_bare_face": "5 O and 2 La", "area_angstrom2": 144.9, "film_principal_strains": [0.0248, -0.0103], "angle_as_laid_between_film_shortest_in_plane_bond_and_face_shortest_repeat_degrees": 8.2, "k_mesh": [2, 2, 1], "electron_barrier_with_HSE06_edges_eV": 1.73, "ceramic_HSE06_gap_on_its_mesh_eV": 6.28, "barrier_range_over_the_middle_atoms_eV": 0.74, "barrier_definition": "The bulk's HSE06 conduction edge, lined up on the electrostatic potential at the slab's middle atoms, less the slab's r²SCAN+rVV10 Fermi level. The range is the span of those atoms' line-ups. That span is between single sites of a thin, relaxed slab, and isn't the mean's error. In 173 test designs the innermost atoms alone moved the mean by at most about 0.25 eV.", "bulk_HSE06_and_r2SCAN_edges_seconds_on_16_CPUs": 377, "crystals": ["La₂SiO₅ is indexed in P21/c, with a = 9.288 Å, b = 7.463 Å, c = 7.031 Å, β = 108.5°, as DFT relaxed it. It started from the Materials Project's entry mp-5152, which PET-MAD relaxed first."], "structure_relaxed_by_PET_MAD": {"cell_angstrom": [[-9.705, 7.463, 0.0], [-9.705, -7.463, 0.0], [0.0, 0.0, 31.031]], "elements": ["O", "O", "O", "O", "O", "O", "O", "O", "O", "O", "La", "La", "La", "La", "Si", "Si", "Si", "Si", "La", "La", "La", "La", "O", "O", "O", "O", "O", "O", "O", "O", "O", "O", "O", "O", "O", "O", "O", "O", "O", "O", "O", "O", "La", "La", "La", "La", "Si", "Si", "Si", "Si", "La", "La", "La", "La", "O", "O", "O", "O", "O", "O", "O", "O", "O", "O", "O", "O", "O", "O", "O", "O", "O", "O", "O", "O", "La", "La", "La", "La", "Si", "Si", "Si", "Si", "La", "La", "La", "La", "O", "O", "O", "O", "O", "O", "O", "O", "O", "O", "O", "O", "O", "O", "O", "O", "O", "O", "O", "O", "La", "La", "La", "La", "Si", "Si", "Si", "Si", "La", "La", "La", "La", "O", "O", "O", "O", "O", "O", "O", "O", "O", "O", "Ti", "Ti", "Ti", "Ti", "Ti", "Ti", "Ti", "Ti", "Ti", "Ti", "Ti", "Ti", "Ti", "Ti", "Ti", "Ti", "N", "N", "N", "N", "N", "N", "N", "N", "N", "N", "N", "N", "N", "N", "N", "N", "Ti", "Ti", "Ti", "Ti", "Ti", "Ti", "Ti", "Ti", "Ti", "Ti", "Ti", "Ti", "Ti", "Ti", "Ti", "Ti", "N", "N", "N", "N", "N", "N", "N", "N", "N", "N", "N", "N", "N", "N", "N", "N", "Ti", "Ti", "Ti", "Ti", "Ti", "Ti", "Ti", "Ti", "Ti", "Ti", "Ti", "Ti", "Ti", "Ti", "Ti", "Ti", "N", "N", "N", "N", "N", "N", "N", "N", "N", "N", "N", "N", "N", "N", "N", "N", "Ti", "Ti", "Ti", "Ti", "Ti", "Ti", "Ti", "Ti", "Ti", "Ti", "Ti", "Ti", "Ti", "Ti", "Ti", "Ti", "N", "N", "N", "N", "N", "N", "N", "N", "N", "N", "N", "N", "N", "N", "N", "N"], "positions_angstrom": [[-1.15, 0.616, 5.5], [-10.854, 0.616, 5.5], [-14.304, -3.569, 5.762], [-14.304, 3.894, 5.762], [-7.136, 2.738, 5.928], [-7.136, -4.725, 5.928], [-12.169, -1.864, 6.047], [-2.465, -1.864, 6.047], [-16.858, -0.92, 6.165], [-7.154, -0.92, 6.165], [-12.216, -4.778, 6.361], [-12.216, 2.685, 6.361], [-8.574, 0.905, 6.425], [-8.574, -6.558, 6.425], [-11.404, -0.537, 6.542], [-1.699, -0.537, 6.542], [-5.698, 3.066, 6.633], [-15.403, 3.066, 6.633], [-8.412, 4.7, 6.858], [-8.412, -2.763, 6.858], [-14.547, -1.312, 6.825], [-4.842, -1.312, 6.825], [-9.968, -4.585, 7.126], [-9.968, 2.878, 7.126], [-4.922, 1.775, 7.206], [-14.626, 1.775, 7.206], [-10.046, -0.945, 7.402], [-10.046, 6.518, 7.402], [-2.771, 0.322, 7.454], [-12.476, 0.322, 7.454], [-6.142, 4.211, 7.765], [-6.142, -3.252, 7.765], [-12.368, -4.26, 8.635], [-12.368, 3.203, 8.635], [-15.762, -0.319, 8.937], [-6.057, -0.319, 8.937], [-8.469, 0.986, 8.927], [-8.469, -6.477, 8.927], [-13.64, -1.86, 9.116], [-3.936, -1.86, 9.116], [-8.627, 4.664, 9.195], [-8.627, -2.799, 9.195], [-3.975, 1.092, 9.443], [-13.679, 1.092, 9.443], [-10.063, -4.665, 9.576], [-10.063, 2.798, 9.576], [-12.899, -3.145, 9.734], [-12.899, 4.318, 9.734], [-7.126, 0.577, 9.789], [-16.83, 0.577, 9.789], [-9.979, -0.926, 9.946], [-9.979, 6.537, 9.946], [-16.055, -2.574, 10.086], [-6.35, -2.574, 10.086], [-1.666, 0.945, 10.34], [-11.371, 0.945, 10.34], [-6.379, 1.868, 10.385], [-16.083, 1.868, 10.385], [-11.535, -2.76, 10.556], [-11.535, 4.703, 10.556], [-13.946, -4.008, 10.637], [-13.946, 3.455, 10.637], [-17.392, -0.508, 10.896], [-7.688, -0.508, 10.896], [-4.274, 0.652, 11.922], [-13.837, 0.499, 11.904], [-7.596, 4.148, 12.175], [-7.482, -3.555, 12.218], [-9.899, -4.783, 12.13], [-9.859, 2.691, 12.244], [-15.086, -1.888, 12.382], [-5.505, -1.762, 12.364], [-10.053, -1.025, 12.445], [-10.117, 6.55, 12.424], [-5.408, 2.788, 12.735], [-15.087, 2.505, 12.723], [-1.889, 0.954, 12.687], [-11.461, 0.888, 12.758], [-14.292, -0.641, 12.996], [-4.717, -0.51, 12.969], [-8.584, 3.246, 13.098], [-8.57, -4.469, 13.027], [-11.391, -2.877, 13.098], [-11.465, 4.671, 13.102], [-17.606, -0.922, 13.208], [-7.814, -1.269, 13.332], [-12.935, -4.66, 13.599], [-12.756, 2.744, 13.584], [-7.671, 2.133, 13.831], [-7.844, -5.793, 13.595], [-12.893, -1.052, 13.734], [-3.299, -0.99, 13.643], [-5.585, 0.173, 14.187], [-15.238, 0.175, 14.054], [-9.283, 4.303, 14.155], [-9.165, -3.394, 14.13], [-5.341, 3.746, 15.264], [-5.372, -4.464, 15.081], [-18.818, -0.085, 16.215], [-8.863, -0.364, 15.306], [-1.566, 1.05, 15.032], [-11.275, 0.89, 15.332], [-16.986, -1.763, 15.338], [-6.997, -2.344, 15.646], [-11.543, -2.903, 15.525], [-11.629, 4.833, 15.581], [-6.978, 1.447, 16.126], [-16.141, 0.707, 16.291], [-12.857, -4.775, 15.998], [-12.785, 2.781, 15.966], [-6.274, 4.722, 16.155], [-6.002, -3.456, 16.219], [-10.461, -6.687, 16.425], [-10.01, 0.348, 16.202], [-12.879, -1.051, 16.272], [-3.75, -0.855, 16.041], [-9.444, 4.971, 16.411], [-9.397, -2.939, 16.438], [-4.819, 1.316, 16.925], [-13.815, 0.937, 16.971], [-9.283, 1.525, 17.034], [-10.29, -5.196, 17.07], [-15.141, -1.638, 17.024], [-4.654, -2.804, 16.926], [-7.309, 3.753, 16.996], [-6.734, -4.548, 17.175], [-10.647, -0.86, 17.124], [-1.972, -0.023, 17.208], [-13.463, 0.904, 19.125], [-15.948, 2.738, 19.228], [-17.712, 0.373, 19.405], [-19.496, -1.922, 19.459], [-21.286, -4.254, 19.376], [-18.233, 4.601, 19.464], [-20.062, 2.296, 19.225], [-21.837, -0.091, 19.229], [-23.75, -2.458, 19.225], [-20.638, 6.48, 19.217], [-22.514, 4.122, 19.342], [-24.301, 1.722, 19.1], [-26.153, -0.571, 19.355], [-15.235, -1.502, 19.178], [-26.74, 3.668, 19.179], [-28.596, 1.365, 19.168], [-22.789, 6.216, 19.048], [-15.621, 0.627, 19.088], [-17.404, -1.69, 19.134], [-19.203, -3.982, 19.121], [-11.314, 1.139, 19.147], [-18.004, 2.497, 19.273], [-19.745, 0.158, 19.262], [-21.577, -2.193, 19.149], [-13.718, 2.954, 19.152], [-20.349, 4.378, 19.116], [-22.2, 2.051, 19.127], [-24.006, -0.372, 19.117], [-16.178, 4.833, 19.224], [-24.594, 3.86, 19.127], [-26.439, 1.529, 19.047], [-18.517, 6.677, 19.182], [-11.304, 1.074, 21.288], [-13.749, 2.933, 21.295], [-15.52, 0.615, 21.273], [-17.31, -1.74, 21.308], [-19.136, -4.066, 21.305], [-16.102, 4.807, 21.347], [-17.975, 2.482, 21.36], [-19.819, 0.193, 21.36], [-21.65, -2.159, 21.321], [-18.596, 6.74, 21.32], [-20.408, 4.373, 21.306], [-22.226, 2.011, 21.285], [-23.999, -0.311, 21.282], [-22.822, 6.251, 21.251], [-24.651, 3.87, 21.273], [-26.446, 1.579, 21.256], [-13.421, 0.858, 21.248], [-15.852, 2.71, 21.299], [-17.66, 0.375, 21.343], [-19.479, -1.944, 21.366], [-21.301, -4.273, 21.318], [-18.264, 4.604, 21.371], [-20.101, 2.275, 21.303], [-21.908, -0.072, 21.3], [-23.725, -2.42, 21.285], [-20.698, 6.462, 21.288], [-22.521, 4.126, 21.296], [-24.33, 1.777, 21.237], [-26.144, -0.538, 21.311], [-15.219, -1.484, 21.266], [-26.747, 3.647, 21.271], [-28.578, 1.335, 21.27], [-13.413, 0.858, 23.418], [-15.84, 2.724, 23.418], [-17.659, 0.392, 23.418], [-19.479, -1.94, 23.418], [-21.298, -4.272, 23.418], [-18.266, 4.59, 23.418], [-20.085, 2.258, 23.418], [-21.905, -0.075, 23.418], [-23.725, -2.407, 23.418], [-20.692, 6.456, 23.418], [-22.512, 4.123, 23.418], [-24.331, 1.791, 23.418], [-26.151, -0.541, 23.418], [-15.233, -1.474, 23.418], [-26.757, 3.657, 23.418], [-28.577, 1.325, 23.418], [-22.815, 6.222, 23.418], [-15.536, 0.625, 23.418], [-17.356, -1.707, 23.418], [-19.176, -4.039, 23.418], [-11.29, 1.092, 23.418], [-17.962, 2.491, 23.418], [-19.782, 0.159, 23.418], [-21.602, -2.174, 23.418], [-13.717, 2.957, 23.418], [-20.389, 4.357, 23.418], [-22.208, 2.024, 23.418], [-24.028, -0.308, 23.418], [-16.143, 4.823, 23.418], [-24.634, 3.89, 23.418], [-26.454, 1.558, 23.418], [-18.569, 6.689, 23.418], [-11.29, 1.092, 25.531], [-13.717, 2.957, 25.531], [-15.536, 0.625, 25.531], [-17.356, -1.707, 25.531], [-19.176, -4.039, 25.531], [-16.143, 4.823, 25.531], [-17.962, 2.491, 25.531], [-19.782, 0.159, 25.531], [-21.602, -2.174, 25.531], [-18.569, 6.689, 25.531], [-20.389, 4.357, 25.531], [-22.208, 2.024, 25.531], [-24.028, -0.308, 25.531], [-22.815, 6.222, 25.531], [-24.634, 3.89, 25.531], [-26.454, 1.558, 25.531], [-13.413, 0.858, 25.531], [-15.84, 2.724, 25.531], [-17.659, 0.392, 25.531], [-19.479, -1.94, 25.531], [-21.298, -4.272, 25.531], [-18.266, 4.59, 25.531], [-20.085, 2.258, 25.531], [-21.905, -0.075, 25.531], [-23.725, -2.407, 25.531], [-20.692, 6.456, 25.531], [-22.512, 4.123, 25.531], [-24.331, 1.791, 25.531], [-26.151, -0.541, 25.531], [-15.233, -1.474, 25.531], [-26.757, 3.657, 25.531], [-28.577, 1.325, 25.531]]}, "structure_relaxed_by_DFT": {"cell_angstrom": [[-9.705, 7.463, 0.0], [-9.705, -7.463, 0.0], [0.0, 0.0, 31.031]], "elements": ["O", "O", "O", "O", "O", "O", "O", "O", "O", "O", "La", "La", "La", "La", "Si", "Si", "Si", "Si", "La", "La", "La", "La", "O", "O", "O", "O", "O", "O", "O", "O", "O", "O", "O", "O", "O", "O", "O", "O", "O", "O", "O", "O", "La", "La", "La", "La", "Si", "Si", "Si", "Si", "La", "La", "La", "La", "O", "O", "O", "O", "O", "O", "O", "O", "O", "O", "O", "O", "O", "O", "O", "O", "O", "O", "O", "O", "La", "La", "La", "La", "Si", "Si", "Si", "Si", "La", "La", "La", "La", "O", "O", "O", "O", "O", "O", "O", "O", "O", "O", "O", "O", "O", "O", "O", "O", "O", "O", "O", "O", "La", "La", "La", "La", "Si", "Si", "Si", "Si", "La", "La", "La", "La", "O", "O", "O", "O", "O", "O", "O", "O", "O", "O", "Ti", "Ti", "Ti", "Ti", "Ti", "Ti", "Ti", "Ti", "Ti", "Ti", "Ti", "Ti", "Ti", "Ti", "Ti", "Ti", "N", "N", "N", "N", "N", "N", "N", "N", "N", "N", "N", "N", "N", "N", "N", "N", "Ti", "Ti", "Ti", "Ti", "Ti", "Ti", "Ti", "Ti", "Ti", "Ti", "Ti", "Ti", "Ti", "Ti", "Ti", "Ti", "N", "N", "N", "N", "N", "N", "N", "N", "N", "N", "N", "N", "N", "N", "N", "N", "Ti", "Ti", "Ti", "Ti", "Ti", "Ti", "Ti", "Ti", "Ti", "Ti", "Ti", "Ti", "Ti", "Ti", "Ti", "Ti", "N", "N", "N", "N", "N", "N", "N", "N", "N", "N", "N", "N", "N", "N", "N", "N", "Ti", "Ti", "Ti", "Ti", "Ti", "Ti", "Ti", "Ti", "Ti", "Ti", "Ti", "Ti", "Ti", "Ti", "Ti", "Ti", "N", "N", "N", "N", "N", "N", "N", "N", "N", "N", "N", "N", "N", "N", "N", "N"], "positions_angstrom": [[-1.15, 0.616, 5.5], [-10.854, 0.616, 5.5], [-14.304, -3.569, 5.762], [-14.304, 3.894, 5.762], [-7.136, 2.738, 5.928], [-7.136, -4.725, 5.928], [-12.169, -1.864, 6.047], [-2.465, -1.864, 6.047], [-16.858, -0.92, 6.165], [-7.154, -0.92, 6.165], [-12.216, -4.778, 6.361], [-12.216, 2.685, 6.361], [-8.574, 0.905, 6.425], [-8.574, -6.558, 6.425], [-11.404, -0.537, 6.542], [-1.699, -0.537, 6.542], [-5.698, 3.066, 6.633], [-15.403, 3.066, 6.633], [-8.412, 4.7, 6.858], [-8.412, -2.763, 6.858], [-14.547, -1.312, 6.825], [-4.842, -1.312, 6.825], [-9.968, -4.585, 7.126], [-9.968, 2.878, 7.126], [-4.922, 1.775, 7.206], [-14.626, 1.775, 7.206], [-10.046, -0.945, 7.402], [-10.046, 6.518, 7.402], [-2.771, 0.322, 7.454], [-12.476, 0.322, 7.454], [-6.142, 4.211, 7.765], [-6.142, -3.252, 7.765], [-12.368, -4.26, 8.635], [-12.368, 3.203, 8.635], [-15.762, -0.319, 8.937], [-6.057, -0.319, 8.937], [-8.469, 0.986, 8.927], [-8.469, -6.477, 8.927], [-13.64, -1.86, 9.116], [-3.936, -1.86, 9.116], [-8.627, 4.664, 9.195], [-8.627, -2.799, 9.195], [-3.975, 1.092, 9.443], [-13.679, 1.092, 9.443], [-10.063, -4.665, 9.576], [-10.063, 2.798, 9.576], [-12.899, -3.145, 9.734], [-12.899, 4.318, 9.734], [-7.126, 0.577, 9.789], [-16.83, 0.577, 9.789], [-9.979, -0.926, 9.946], [-9.979, 6.537, 9.946], [-16.055, -2.574, 10.086], [-6.35, -2.574, 10.086], [-1.666, 0.945, 10.34], [-11.371, 0.945, 10.34], [-6.379, 1.868, 10.385], [-16.083, 1.868, 10.385], [-11.535, -2.76, 10.556], [-11.535, 4.703, 10.556], [-13.946, -4.008, 10.637], [-13.946, 3.455, 10.637], [-17.392, -0.508, 10.896], [-7.688, -0.508, 10.896], [-4.255, 0.618, 11.876], [-13.827, 0.474, 11.86], [-7.597, 4.153, 12.122], [-7.461, -3.564, 12.17], [-9.888, -4.783, 12.07], [-9.855, 2.678, 12.195], [-15.102, -1.899, 12.355], [-5.488, -1.79, 12.34], [-10.057, -1.012, 12.403], [-10.12, 6.544, 12.377], [-5.39, 2.768, 12.766], [-15.089, 2.478, 12.717], [-1.882, 0.947, 12.696], [-11.464, 0.881, 12.779], [-14.289, -0.659, 12.969], [-4.71, -0.525, 12.947], [-8.579, 3.247, 13.052], [-8.558, -4.479, 12.98], [-11.382, -2.887, 13.102], [-11.464, 4.666, 13.119], [-17.59, -0.912, 13.204], [-7.79, -1.284, 13.338], [-12.913, -4.681, 13.567], [-12.757, 2.751, 13.548], [-7.653, 2.147, 13.795], [-7.826, -5.814, 13.521], [-12.899, -1.071, 13.721], [-3.303, -0.984, 13.664], [-5.62, 0.192, 14.115], [-15.245, 0.184, 14.002], [-9.283, 4.291, 14.118], [-9.136, -3.405, 14.09], [-5.292, 3.742, 15.239], [-5.378, -4.489, 15.054], [-18.724, -0.069, 16.313], [-8.837, -0.331, 15.259], [-1.345, 1.119, 14.939], [-11.271, 0.905, 15.288], [-16.967, -1.775, 15.28], [-6.972, -2.316, 15.575], [-11.506, -2.918, 15.45], [-11.627, 4.81, 15.579], [-6.975, 1.466, 16.096], [-16.11, 0.695, 16.287], [-12.788, -4.807, 16.041], [-12.805, 2.769, 15.969], [-6.253, 4.718, 16.099], [-6.022, -3.462, 16.163], [-10.374, -6.657, 16.383], [-9.999, 0.368, 16.15], [-12.863, -1.128, 16.31], [-3.781, -0.86, 16.082], [-9.426, 4.943, 16.402], [-9.393, -2.928, 16.423], [-4.808, 1.287, 16.853], [-13.804, 0.913, 16.918], [-9.276, 1.553, 16.979], [-10.243, -5.173, 17.057], [-15.155, -1.625, 16.978], [-4.677, -2.828, 16.896], [-7.288, 3.755, 16.946], [-6.813, -4.521, 17.108], [-10.613, -0.848, 17.072], [-1.954, 0.049, 17.101], [-13.502, 0.881, 19.048], [-15.936, 2.744, 19.175], [-17.73, 0.387, 19.306], [-19.502, -1.918, 19.378], [-21.284, -4.262, 19.278], [-18.237, 4.597, 19.382], [-20.055, 2.312, 19.17], [-21.842, -0.072, 19.166], [-23.755, -2.459, 19.155], [-20.61, 6.507, 19.167], [-22.508, 4.135, 19.21], [-24.306, 1.714, 19.033], [-26.162, -0.576, 19.262], [-15.268, -1.492, 19.118], [-26.726, 3.658, 19.124], [-28.566, 1.393, 19.107], [-22.795, 6.235, 19.01], [-15.632, 0.631, 19.022], [-17.411, -1.688, 19.092], [-19.202, -3.977, 19.071], [-11.3, 1.135, 19.118], [-18.005, 2.498, 19.249], [-19.758, 0.164, 19.226], [-21.582, -2.178, 19.092], [-13.723, 2.952, 19.099], [-20.34, 4.387, 19.071], [-22.201, 2.05, 19.075], [-24.006, -0.369, 19.066], [-16.179, 4.835, 19.186], [-24.614, 3.873, 19.099], [-26.437, 1.533, 18.989], [-18.519, 6.689, 19.143], [-11.31, 1.08, 21.221], [-13.742, 2.93, 21.219], [-15.524, 0.626, 21.195], [-17.311, -1.73, 21.242], [-19.14, -4.065, 21.242], [-16.093, 4.817, 21.281], [-17.968, 2.489, 21.302], [-19.829, 0.201, 21.294], [-21.66, -2.158, 21.247], [-18.59, 6.751, 21.259], [-20.409, 4.374, 21.235], [-22.236, 2.021, 21.213], [-23.994, -0.301, 21.21], [-22.829, 6.257, 21.17], [-24.637, 3.883, 21.201], [-26.432, 1.587, 21.185], [-13.425, 0.864, 21.193], [-15.851, 2.719, 21.236], [-17.666, 0.386, 21.259], [-19.485, -1.936, 21.288], [-21.305, -4.269, 21.23], [-18.264, 4.611, 21.296], [-20.104, 2.283, 21.241], [-21.912, -0.064, 21.237], [-23.726, -2.415, 21.218], [-20.7, 6.47, 21.23], [-22.52, 4.136, 21.199], [-24.328, 1.785, 21.174], [-26.141, -0.529, 21.226], [-15.222, -1.476, 21.205], [-26.744, 3.66, 21.217], [-28.575, 1.342, 21.21], [-13.416, 0.865, 23.351], [-15.842, 2.73, 23.351], [-17.662, 0.398, 23.351], [-19.482, -1.934, 23.351], [-21.301, -4.266, 23.351], [-18.268, 4.596, 23.351], [-20.088, 2.264, 23.351], [-21.908, -0.068, 23.351], [-23.727, -2.4, 23.351], [-20.695, 6.462, 23.351], [-22.514, 4.13, 23.351], [-24.334, 1.798, 23.351], [-26.154, -0.535, 23.351], [-15.236, -1.468, 23.351], [-26.76, 3.663, 23.351], [-28.58, 1.331, 23.351], [-22.818, 6.229, 23.351], [-15.539, 0.632, 23.351], [-17.359, -1.701, 23.351], [-19.178, -4.033, 23.351], [-11.293, 1.098, 23.351], [-17.965, 2.497, 23.351], [-19.785, 0.165, 23.351], [-21.604, -2.167, 23.351], [-13.719, 2.964, 23.351], [-20.391, 4.363, 23.351], [-22.211, 2.031, 23.351], [-24.031, -0.301, 23.351], [-16.145, 4.829, 23.351], [-24.637, 3.896, 23.351], [-26.457, 1.564, 23.351], [-18.572, 6.695, 23.351], [-11.293, 1.098, 25.463], [-13.719, 2.964, 25.463], [-15.539, 0.632, 25.463], [-17.359, -1.701, 25.463], [-19.178, -4.033, 25.463], [-16.145, 4.829, 25.463], [-17.965, 2.497, 25.463], [-19.785, 0.165, 25.463], [-21.604, -2.167, 25.463], [-18.572, 6.695, 25.463], [-20.391, 4.363, 25.463], [-22.211, 2.031, 25.463], [-24.031, -0.301, 25.463], [-22.818, 6.229, 25.463], [-24.637, 3.896, 25.463], [-26.457, 1.564, 25.463], [-13.416, 0.865, 25.463], [-15.842, 2.73, 25.463], [-17.662, 0.398, 25.463], [-19.482, -1.934, 25.463], [-21.301, -4.266, 25.463], [-18.268, 4.596, 25.463], [-20.088, 2.264, 25.463], [-21.908, -0.068, 25.463], [-23.727, -2.4, 25.463], [-20.695, 6.462, 25.463], [-22.514, 4.13, 25.463], [-24.334, 1.798, 25.463], [-26.154, -0.535, 25.463], [-15.236, -1.468, 25.463], [-26.76, 3.663, 25.463], [-28.58, 1.331, 25.463]]}, "run_times": ["search of a film's placings with PET-MAD (256 atoms): 463 s on 16 vCPUs (AMD EPYC).", "r²SCAN+rVV10 relaxation of a slab, 6 runs (128 to 256 atoms): 70 to 1,644 s each on 16 vCPUs (AMD EPYC).", "r²SCAN+rVV10 levels of a slab (256 atoms): 169 s on 16 vCPUs (AMD EPYC)."]}